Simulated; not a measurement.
{"fragment": "CH3NHCH2CH2N(CH3)CH3", "formula": "C5H14N2", "face": "Ni₂Al₃(10-11)", "about": "Part of a network of reactions for the thermal atomic layer deposition of Ni2Al3 on itself. The slab was cut from the crystal at rev-vdW-DF2's lattice (a = 4.023, c = 4.895 Å), and is 8.5 Å thick, with its lowest 56% of atoms held and Al outermost. In rev-vdW-DF2 it had the lowest surface energy of 27 endings of 9 low-index faces that aren't polar, each in its smallest cell, at chemical potentials midway between those of the film's equilibria with its two neighbouring solids. In rev-vdW-DF2's tests of this slab with Cl, CO and an adatom, a finer k-mesh than the energies' moved an energy of adsorption by up to 0.01 eV (0.9%), a wider cell (where the site was the same) by 0.01 eV (0.9%), and more held layers by 0.04 eV (2.9%), where the percentages are of those energies' mean size.", "method": "Plane-wave PAW DFT. rev-vdW-DF2 made the structures and vibrations, from starts that learned potentials proposed, and r²SCAN+rVV10, optB88-vdW and RPBE are single points on those structures. optB88-vdW is close kin to rev-vdW-DF2, so their agreement shows little, and RPBE has no dispersion, so it binds large fragments too weakly. A star marks what is adsorbed. Each fragment is alone in its cell on a clean face, where a film that grows is crowded and rough. Energies are electronic, with no zero-point energy unless they say so. The slab is Al60Ni30, with its lowest 50 atoms held, in a cell of 1.21 nm² by 25 Å, with a dipole correction. Its k-mesh is 2×2 shifted for structures and 3×3 for energies, which are extrapolated from a Gaussian smearing of 0.2 eV. Each energy had a search for lower electronic states. rev-vdW-DF2's also tested for a magnet, and the other methods have spin only where it found one. Free molecules and solids were relaxed in rev-vdW-DF2 too, in cells and meshes of their own, and each method has one cutoff for them and the slab. Atoms count as bonded within 1.22 times the sum of their covalent radii plus 0.1 Å, and hollows of different stacking aren't told apart. Wavenumbers are with the slab held still, so by the reduced mass the stretch of a bond to one of its atoms is too low, by up to about half where that atom is much the lighter.", "search": "The learned potential PET-MAD relaxed 112 starts, which were made by docking it at random sites. It then tried 96 changes to the lowest. Another learned potential relaxed 144 more starts. DFT relaxed 4 of the proposed structures.", "known_errors": ["Against 9 binding energies of H, O and small molecules on Ru, Rh and Ir, derived from measurements, the mean absolute error was 0.33 eV (29% of the mean size) in rev-vdW-DF2, 0.49 (43%) in r²SCAN+rVV10, 0.33 (29%) in optB88-vdW and 0.29 (25%) in RPBE. In rev-vdW-DF2, all of them were too strong. RPBE's error is mostly that of NH₃ and two alkanes, which it binds too weakly or not at all. In rev-vdW-DF2, 7 differences between them of over 0.2 eV (0.61 on average) were 25% off, and 100% had the right sign. So rev-vdW-DF2 missed our pass mark (0.2 eV and 25%, with differences under 50% off and 85% right in sign). Trends between faces are barely tested. No measured case had a halogen, a precursor or a large ligand, or was on Mo or a compound.", "A random 75 early fragments were searched again, about three times as hard and from another seed. In rev-vdW-DF2 that found a state over 0.1 eV lower (3% of a mean formation energy) in 6 of them, by at most 0.8 eV. The larger ones among them had had about 50 to 65 starts on PET-MAD, where later ones have 112."], "adsorption_energy_eV": {"reaction": "CH3NHCH2CH2N(CH3)CH3(g) → CH3NHCH2CH2N(CH3)CH3*", "rev-vdW-DF2": -1.89, "r²SCAN+rVV10": -2.0, "optB88-vdW": -1.95, "RPBE": -0.51, "range": "1.49 eV, 94% of their mean size (0.11 eV without RPBE)", "signs": "agree"}, "formation_energy_eV": {"reaction": "5 CH4(g) + 2 NH3(g) → CH3NHCH2CH2N(CH3)CH3* + 6 H2(g)", "rev-vdW-DF2": 3.1, "r²SCAN+rVV10": 3.61, "optB88-vdW": 3.01, "RPBE": 5.57, "range": "2.56 eV, 67% of their mean size (0.60 eV without RPBE)", "signs": "agree"}, "desorption": {"about": "Whole, by detailed balance with an ideal gas, assuming that every collision sticks with no barrier, on 15 sites a nm². It may react sooner. The adsorbate's atoms vibrate harmonically on a rigid slab, with imaginary modes and those under 50 cm⁻¹ raised to that, which understates the entropy of what is loosely bound.", "°C": [200, 300, 400], "rev-vdW-DF2_zero_point_change_on_adsorbing_eV": 0.08, "free_energy_of_adsorption_at_10_Pa_eV": {"rev-vdW-DF2": [-0.31, 0.01, 0.32], "r²SCAN+rVV10": [-0.41, -0.1, 0.21], "optB88-vdW": [-0.36, -0.05, 0.26]}, "log10_rate_constant_per_s": {"rev-vdW-DF2": [0.6, 3.9, 6.2], "r²SCAN+rVV10": [-0.5, 3.0, 5.4], "optB88-vdW": [0.0, 3.4, 5.8], "range": [1.1, 0.9, 0.8]}, "unbound_at_this_structure_or_too_weakly_bound_for_a_rate_in": ["RPBE"]}, "in_rev-vdW-DF2": {"bonded": "N to 1 Al (×2)", "bonds_to_the_slab_Å": {"N5–Al(s)": [2.13], "N13–Al(s)": [2.28]}, "own_bonds_Å": {"C1–N5": 1.48, "N5–C7": 1.49, "C7–C10": 1.53, "C10–N13": 1.5, "N13–C14": 1.49, "N13–C18": 1.48}, "bader_charge_e": -0.32, "bader_charges_e": {"C1": 0.29, "N5": -1.14, "C7": 0.29, "C10": 0.28, "N13": -1.07, "C14": 0.27, "C18": 0.28}, "work_function_eV": {"clean": 3.87, "with_it": 2.55}, "largest_move_of_a_slab_atom_Å": 0.34, "wavenumbers_cm-1": "74 80 88 140 149 182 185 206 226 249 284 296 326 382 414 436 478 512 768 828 872 953 990 1000 1014 1027 1070 1079 1124 1130 1164 1176 1213 1266 1278 1323 1357 1384 1397 1406 1409 1415 1420 1427 1433 1440 1442 1442 1451 2846 2878 2891 2898 2909 2918 2931 2984 2986 3001 3018 3022 3028 3122", "poses_and_their_eV_above_it_on_the_structures_mesh": [["N to 1 Al (×2)", 0.0], ["N to 1 Al (×2)", 0.03], ["N to 1 Al (×2)", 0.05], ["N to 1 Al (×2)", 0.14]], "structure_Å": "C1 0.00 0.00 3.12; H2 -0.06 -1.10 3.14; H3 0.18 0.39 4.14; H4 -0.96 0.39 2.74; N5 1.08 0.42 2.20; H6 1.03 1.45 2.10; C7 2.43 0.15 2.75; H8 2.54 0.70 3.71; H9 3.16 0.60 2.05; C10 2.74 -1.34 2.96; H11 2.66 -1.59 4.03; H12 1.99 -1.96 2.42; N13 4.08 -1.78 2.48; C14 4.31 -3.14 3.03; H15 3.52 -3.81 2.69; H16 4.31 -3.09 4.14; H17 5.28 -3.52 2.68; C18 5.15 -0.90 3.03; H19 5.08 0.11 2.60; H20 5.07 -0.85 4.13; H21 6.13 -1.31 2.75; Al(s) 0.78 -0.03 0.13; Al(s) 4.16 -1.96 0.20"}, "run_times": ["a search for a fragment's poses with the learned potential PET-MAD (111 atoms): 532 s on 16 vCPUs (AMD EPYC).", "relaxations with a learned potential, and not DFT (111 atoms): 15 s on one shared H100.", "rev-vdW-DF2 relaxation of a slab, 5 runs (90 to 111 atoms): 31 to 187 s each on 16 vCPUs (AMD EPYC, Intel Xeon).", "rev-vdW-DF2 single point on a slab, with a search for lower electronic states, 3 runs (90 to 111 atoms): 43 to 650 s each on 16 vCPUs (AMD EPYC, Intel Xeon).", "r²SCAN+rVV10 single point on a slab, with a search for lower electronic states, 2 runs (90 to 111 atoms): 135 to 312 s each on 16 vCPUs (AMD EPYC, Intel Xeon).", "optB88-vdW single point on a slab, with a search for lower electronic states, 2 runs (90 to 111 atoms): 32 to 67 s each on 16 vCPUs (AMD EPYC, Intel Xeon).", "RPBE single point on a slab, with a search for lower electronic states, 2 runs (90 to 111 atoms): 42 to 67 s each on 16 vCPUs (AMD EPYC, Intel Xeon).", "rev-vdW-DF2 force constants of an adsorbate by finite differences in the DFT code, 4 runs (111 atoms): 419 to 1,075 s each on 16 vCPUs (AMD EPYC, Intel Xeon)."]}